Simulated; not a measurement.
{"formula": "RaV2O6", "space_group": "C222", "property": "electric field gradients and quadrupole couplings", "method": {"name": "r²SCAN", "program": "dft", "known_error": "In our tests on 74 crystals, 83 quadrupole couplings of various elements lay typically 10% from the measured ones, and within 25% four times in five, though small ones can be far off."}, "notes": ["The gradients are for atoms at rest. Vzz is the tensor's principal value of largest size. A coupling is the size of eQVzz/h, for the isotope's tabulated quadrupole moment Q (Stone, IAEA, INDC(NDS)-0833, 2021). A site's number counts its element's sites in the structure's order.", "We haven't compared a gradient at Ra1 and Ra2 with measurement, so the known error doesn't cover it.", "The values leave out spin–orbit coupling.", "The remaining notes are on the crystal's structure and ground state.", "Nearly all the compounds of Ra from which the hull is built are copies of like elements' compounds, so a missing competing phase is likelier than usual.", "In our tests on thirteen oxides of pentavalent V, the gap in r²SCAN was from 13% narrower than the measured one to 30% wider, and more often wider."], "values": {"sites": {"Ra1": {"Vzz_1e21_V_per_m2": 24.3, "asymmetry": 0.74}, "Ra2": {"Vzz_1e21_V_per_m2": 3.67, "asymmetry": 0.65}, "V1": {"Vzz_1e21_V_per_m2": -5.07, "asymmetry": 0.22, "Vzz_axis": "at 36° to its shortest bond (to O)", "isotope": "51V", "quadrupole_coupling_size_MHz": 6.38, "highest_NQR_line_MHz": 1.36}, "V2": {"Vzz_1e21_V_per_m2": 3.06, "asymmetry": 0.08, "Vzz_axis": "at 84° to its shortest bond (to O)", "isotope": "51V", "quadrupole_coupling_size_MHz": 3.85, "highest_NQR_line_MHz": 0.824}, "O1": {"Vzz_1e21_V_per_m2": 4.09, "asymmetry": 0.6, "isotope": "17O", "quadrupole_coupling_size_MHz": 2.53, "highest_NQR_line_MHz": 0.716}, "O2": {"Vzz_1e21_V_per_m2": -3.16, "asymmetry": 0.24, "isotope": "17O", "quadrupole_coupling_size_MHz": 1.96, "highest_NQR_line_MHz": 0.581}, "O3": {"Vzz_1e21_V_per_m2": -2.44, "asymmetry": 0.12, "isotope": "17O", "quadrupole_coupling_size_MHz": 1.51, "highest_NQR_line_MHz": 0.451}, "O4": {"Vzz_1e21_V_per_m2": -2.19, "asymmetry": 0.43, "isotope": "17O", "quadrupole_coupling_size_MHz": 1.36, "highest_NQR_line_MHz": 0.394}, "O5": {"Vzz_1e21_V_per_m2": 4.39, "asymmetry": 0.43, "isotope": "17O", "quadrupole_coupling_size_MHz": 2.72, "highest_NQR_line_MHz": 0.789}}}, "structure": {"cell": {"a": 8.599, "b": 12.809, "c": 8.091}, "sites": [["Ra", "2a", 0, 0, 0], ["Ra", "4h", 0, 0.1634, 0.5], ["V", "4k", 0.25, 0.25, 0.9405], ["V", "8l", 0.1729, 0.4262, 0.2584], ["O", "4j", 0, 0.5, 0.2446], ["O", "8l", 0.0977, 0.2229, 0.8256], ["O", "8l", 0.1719, -0.0006, 0.7023], ["O", "8l", 0.1651, 0.3409, 0.4081], ["O", "8l", 0.2195, 0.365, 0.0655]], "relaxed_in": "r²SCAN", "starting_structure": "a guess, made by putting other elements into another crystal's structure, with its cell estimated from like compounds, by learned potentials and a fit to DFT's volumes"}, "ground_state": {"method": "r²SCAN", "program": "dft", "energy_above_hull_meV_per_atom": 0, "magnetic_order": "none"}, "notes_on_the_results": {"notes": ["By Löwdin's projections, V1's d orbitals hold 3.26 electrons, and dxy + dx²−y² − (dxz + dyz)/2 − dz² is −0.22, with z along the axis of Vzz; V2's d orbitals hold 3.28 electrons, and dxy + dx²−y² − (dxz + dyz)/2 − dz² is +0.11, with z along the axis of Vzz. These counts move charge from anions to cations, so they compare only between sites with like neighbours, and to about 0.03 electron. A positive imbalance makes Vzz more positive, but uneven p orbitals, which aren't counted, often outweigh it."]}, "run_times": {"this_property": ["r²SCAN single point with electric field gradients (27 atoms, 90 k-points): 29 s on 16 vCPUs (Intel Xeon).", "r²SCAN single point (27 atoms, 90 k-points): 47 s on 16 vCPUs (Intel Xeon).", "Together these used 20 vCPU-minutes."]}}